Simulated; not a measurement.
{"formula": "K2AgIn3Se6", "space_group": "C2/c", "property": "the band gap in the modified Becke–Johnson potential, a semilocal stand-in for a hybrid", "method": {"name": "the mBJ potential, starting from the crystal as relaxed in r²SCAN+rVV10", "program": "VASP 6.6.1", "run_in": "mBJ", "in_general": "Tran and Blaha's potential (2009) is made for gaps. It is self-consistent on the ground state's structure and magnetic order, without spin–orbit coupling. In our tests against measured gaps, it erred by 0.2 eV without bias for 29 common s–p semiconductors, where r²SCAN was 0.55 too low. mBJ averaged 0.7 too low for wide-gap insulators, 0.4 for empty d shells and 1.3 for copper(I). Open d shells can be far off. VASP gives the potential and its levels, and our own scripts find the band edges.", "caveats": ["The authors of mBJ fitted its two parameters to the measured band gaps of 23 solids, and this crystal may have been among them."]}, "structure": {"cell": {"a": 11.674, "b": 11.668, "c": 21.268, "beta": 98.1}, "sites": [["K", "8f", 0.07, 0.1775, 0.0837], ["K", "8f", 0.1545, 0.4504, 0.4163], ["Ag", "4e", 0, 0.0628, 0.25], ["Ag", "4e", 0, 0.5667, 0.25], ["In", "8f", 0.0355, 0.1845, 0.8901], ["In", "8f", 0.2132, 0.4364, 0.6107], ["In", "8f", 0.247, 0.186, 0.75], ["Se", "8f", 0.046, 0.3345, 0.5375], ["Se", "8f", 0.0995, 0.4258, 0.1743], ["Se", "8f", 0.118, 0.0531, 0.6736], ["Se", "8f", 0.1396, 0.2018, 0.3262], ["Se", "8f", 0.1565, 0.0363, 0.9628], ["Se", "8f", 0.1563, 0.317, 0.8267]], "relaxed_in": "r²SCAN+rVV10", "starting_structure": "a calculated one from the Materials Project"}, "values": {"band_gap_in_mBJ_in_eV": 2.12, "excess_of_the_least_direct_gap_over_the_band_gap_in_mBJ_in_eV": 0}, "notes_on_the_results": {"notes": ["Band gap in mBJ, by VASP, on the structure that r²SCAN+rVV10 gave: 2.12 eV, direct, at Γ.", "The potential's strength c, which follows from the cell's mean of |∇ρ|/ρ, is 1.28. Becke and Johnson's own potential has c = 1.", "Band gap in r²SCAN+rVV10 itself, by our DFT code in the ground state: 1.58 eV, direct, at Γ."]}, "run_times": {"this_calculation": ["VASP, mBJ ground state and band-edge search (48 atoms, 9 k-points): 2.1 h on 16 vCPUs (AMD EPYC)."]}}